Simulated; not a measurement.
{"formula": "Tl2URu3O12", "space_group": "P1", "property": "orbital make-up of the electronic states", "method": {"name": "r²SCAN, with Löwdin's projections of the states", "program": "our DFT code", "known_error": "In our tests on 61 crystals, our DFT code and VASP agreed within 0.05 eV on a centre and 1 point on a share nine times in ten, but another choice of orbitals often changes a share by 10 to 60% of itself, and typically moves a centre by 0.1 eV, or by 0.3 for an early metal's d and 0.7 for a metal's p."}, "notes": ["Our DFT code projects the states on free atoms' orbitals, made orthogonal by Löwdin's method, and our own script averages over energy, so counts and shares are approximate.", "A shell's centre is the mean energy of the middle 80% of its filled states, over all its element's atoms, and its marks are the means around their 10% and 90% points. Its count includes its share of the bonds, so a formally empty shell has one too.", "What a shell has below the lowest energy that is counted, as in the 2s bands of N, O and F, is left out, so its count can be short.", "Energies are from the Fermi level, and states are counted down to −12 eV, or −17 for Tl 6s. A shell may have gaps between its marks, so its centre is a mean and needn't be a level. Weight in a distant band can pull a mark far out, and the centre too.", "In reality the 5f states of U are much changed by spin–orbit coupling and by correlation, which are left out, so their figures are only a rough guide.", "Densities of states are of both spins, and are converged to about 5%, except beside narrow peaks and in dips. Those at the Fermi level are averaged over about 0.1 eV, so beside a steep edge they take in its tail.", "The rest of the states lies in shells that aren't named, such as most elements' outer s, or in no orbital, as between the atoms. Most metals' empty p shells aren't projected on, so their neighbours' counts and shares take in part of that weight.", "The d shell of U is wide enough to take in part of the neighbours' states, so its weight in the filled states and at the Fermi level can be too high.", "These states are calculated without spin–orbit coupling, which would split Tl 6p.", "The remaining notes are on the crystal's structure and ground state.", "Without a U, r²SCAN can turn an insulating oxide or halide with moments into a metal.", "The magnetic orders were compared without spin–orbit coupling, which is strong on Ru, and can change which is lowest.", "r²SCAN can give a metal moments that are too large, or that the real one lacks, and can choose the wrong order."], "structure": {"cell": {"a": 7.176, "b": 7.525, "c": 10.398, "alpha": 86.56, "beta": 89.76, "gamma": 89.9}, "sites": [["Tl", "1a", 0, 0, 0], ["Tl", "1a", 0.0037, 0.3713, 0.1794], ["Tl", "1a", 0.4932, 0.4032, 0.4547], ["Tl", "1a", 0.5042, 0.849, 0.6782], ["U", "1a", 0.0021, 0.0133, 0.5055], ["U", "1a", 0.5019, 0.5126, 0.005], ["Ru", "1a", 0.0003, 0.5141, 0.5076], ["Ru", "1a", 0.2476, 0.2654, 0.7566], ["Ru", "1a", 0.2543, 0.766, 0.2569], ["Ru", "1a", 0.501, 0.0137, 0.0066], ["Ru", "1a", 0.7505, 0.2639, 0.7555], ["Ru", "1a", 0.7525, 0.7644, 0.2557], ["O", "1a", 0.0005, 0.2439, 0.8199], ["O", "1a", 0.0025, 0.7761, 0.1881], ["O", "1a", 0.0084, 0.279, 0.4352], ["O", "1a", 0.1864, 0.5823, 0.3815], ["O", "1a", 0.1998, 0.9469, 0.3744], ["O", "1a", 0.2008, 0.442, 0.6217], ["O", "1a", 0.2046, 0.0797, 0.6361], ["O", "1a", 0.2995, 0.0749, 0.8884], ["O", "1a", 0.2995, 0.4421, 0.8749], ["O", "1a", 0.3011, 0.5743, 0.138], ["O", "1a", 0.3033, 0.9423, 0.1209], ["O", "1a", 0.4973, 0.2471, 0.0695], ["O", "1a", 0.5011, 0.2634, 0.7016], ["O", "1a", 0.5023, 0.7553, 0.3047], ["O", "1a", 0.5064, 0.7787, 0.9372], ["O", "1a", 0.6967, 0.4461, 0.8737], ["O", "1a", 0.6998, 0.0781, 0.8874], ["O", "1a", 0.7043, 0.9482, 0.1205], ["O", "1a", 0.7087, 0.579, 0.1354], ["O", "1a", 0.7986, 0.0742, 0.6365], ["O", "1a", 0.8043, 0.9419, 0.3742], ["O", "1a", 0.8082, 0.5761, 0.3829], ["O", "1a", 0.8198, 0.4331, 0.6258], ["O", "1a", 0.9966, 0.7459, 0.5698]], "relaxed_in": "r²SCAN", "starting_structure": "a calculated one from the Alexandria database"}, "values": {"filled_shells": {"Tl 6s": {"electrons_per_atom": 1.7, "centre_eV": -3.67, "lower_mark_eV": -6.4, "upper_mark_eV": -1.4}, "Tl 6p": {"electrons_per_atom": 0.5, "centre_eV": -3.18, "lower_mark_eV": -6.2, "upper_mark_eV": -0.7}, "U 6d": {"electrons_per_atom": 1.7, "centre_eV": -4.08, "lower_mark_eV": -6.3, "upper_mark_eV": -2.1}, "U 5f": {"electrons_per_atom": 2.5, "centre_eV": -2.6, "lower_mark_eV": -4.8, "upper_mark_eV": -0.9}, "Ru 4d": {"electrons_per_atom": 5.5, "centre_eV": -4.5, "lower_mark_eV": -7.2, "upper_mark_eV": -0.7}, "O 2p": {"electrons_per_atom": 4.7, "centre_eV": -3.44, "lower_mark_eV": -6.5, "upper_mark_eV": -1.2}}, "states_at_the_fermi_level_per_eV_per_atom": 0.16, "mean_states_per_eV_per_atom_in_ranges_from_the_fermi_level": {"−1.5 to 0 eV": 0.44, "−0.3 to 0 eV": 0.19, "0 to 0.3 eV": 0.17, "0 to 1.5 eV": 0.38}, "shares_at_the_fermi_level_percent": {"O 2p": 46, "Ru 4d": 43, "Tl 6s": 3, "U 5f": 3, "Tl 6p": 2, "U 6d": 1, "the rest": 3}, "states_at_the_fermi_level_per_eV_per_atom_of_its_element": {"Tl 6s": 0.042, "Tl 6p": 0.035, "U 6d": 0.018, "U 5f": 0.075, "Ru 4d": 0.41, "O 2p": 0.11}}, "ground_state": {"method": "r²SCAN", "program": "our DFT code", "energy_above_hull_meV_per_atom": 69, "magnetic_order": "ferrimagnetic"}, "notes_on_the_results": {"notes": ["Within 1.5 eV of the Fermi level the density of states, per eV and atom and averaged over about 0.1 eV, is highest (0.82) at the upper end of that range. Within 1.5 eV of the Fermi level it is lowest (0.13) at −0.10 eV.", "The remaining notes are on the crystal's structure and ground state.", "The crystal's relaxation began in space group R-3m with 18 atoms in the primitive cell, and didn't keep that symmetry."]}, "run_times": {"this_property": ["Our DFT code, r²SCAN single point with density of states (36 atoms, 100 k-points, 567-point k-mesh for the density of states, spin-polarised): 42 min on 16 vCPUs (Intel Xeon)."]}}